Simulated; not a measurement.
{"formula": "Cu3PSe4", "space_group": "I-42m", "property": "point defect", "of": {"defect": "Mg on Cu's site", "site": ["Cu", "2a", 0, 0, 0]}, "method": {"name": "HSE06 supercell at one k-point, with the atoms held where r²SCAN left them after a search in PBEsol, and corrected for its size", "program": "VASP 6.6.1, with our DFT code for the band gap and the permittivities, and pydefect 0.10.1 for the correction"}, "notes": ["Only the nearest neighbours are listed, so longer bonds may be left out.", "A shallow level's depth isn't the hybrid's own, since the model takes its mass and permittivity from the study in r²SCAN.", "The remaining notes are on the crystal's structure and ground state.", "r²SCAN puts Cu's and Ag's filled d levels too high, so such a compound's gap is typically 0.6 to 1.1 eV too narrow, and can close."], "caution": "Some of these results are doubtful; see the notes after them.", "structure": {"cell": {"a": 5.497, "c": 10.826}, "sites": [["Cu", "2a", 0, 0, 0], ["Cu", "4d", 0, 0.5, 0.25], ["P", "2b", 0, 0, 0.5], ["Se", "8i", 0.239, 0.239, 0.3767]], "relaxed_in": "r²SCAN", "starting_structure": "a calculated one from the Open Quantum Materials Database"}, "values": {"host_band_gap_eV": 0.95, "stable_charges": [1, 0], "further_charges_may_be_stable": true, "transition_levels": [{"charges": "+1/0", "above_valence_band_eV": 0.92, "below_conduction_band_eV": 0.03, "kind": "shallow donor"}]}, "ground_state": {"method": "r²SCAN", "program": "our DFT code", "energy_above_hull_meV_per_atom": 0, "magnetic_order": "none"}, "notes_on_the_results": {"notes": ["Charges from +1 to −1 were calculated, in a supercell of 48 atoms whose images lie 10.2 Å apart. There, at one mean-value k-point, away from Γ, VASP relaxed nine defect structures with PBEsol, and then, with r²SCAN, the best at each charge that the defect held. A relaxation stops, often at its first step in the second functional, once it is predicted to gain under 4 meV more in the first or 8 meV in the second, and that gain is counted. One that runs out of steps may have up to 50 meV left. The size correction (after Kumagai and Oba) uses a static permittivity of 14.1 to 14.2 by axis, from our DFT code's perturbation theory with r²SCAN. That functional gives this crystal a direct gap of only 0.28 eV, so the permittivity is a rough one, from a coarse k-mesh that avoids the points of high symmetry. Of two sites it is on the one that is lowest at a charge of +1, by 0.16 eV in PBEsol. Its other charges were started only there, and on another site its levels may differ.", "VASP then ran HSE06 on two of the defect's structures and on the perfect cell, with the atoms held. Those are the states that were stable in r²SCAN or might become so, and the hybrid hasn't tested any other charge. The valence-band top is the perfect cell's highest level, moved by r²SCAN's step from its k-point to the true top, and the gap of 1.0 eV is HSE06's by our DFT code.", "As the Fermi level rises through the gap, the defect's charge goes from +1 to 0. (+1/0) is shallow: no deeper state of its electron was found, and a hydrogen-like model with a calculated band mass of 0.38 free-electron masses binds it by roughly 0.025 eV. No negative state was found to be stable in the gap.", "Counting from the valence-band top, the study from r²SCAN's energies, in the same gap, has (+1/0) shallow, about 0.025 eV from the conduction-band bottom by a hydrogen-like model.", "At a charge of +1, it has 4 Se at 2.56 Å, where Cu had 4 Se at 2.43 Å.", "In HSE06 some of the charge is in a band at a charge of 0, so that state is left out.", "At a charge of −1 the extra electrons spread widely from each of the search's usual starting structures that settled in PBEsol, whose conduction band lies too low. So three distorted starting structures were relaxed again at a k-point where that band lies 0.29 eV higher. None gave a settled structure with those electrons localised in the gap. A DX centre isn't ruled out.", "These further numbers aren't settled. A state at a charge of 0 isn't counted, since some of the charge is in a band. If it is counted, then by HSE06's own states, at +1 and 0, (+1/0) lies 0.27 eV inside the conduction band. The energy of so spread an electron depends on the cell. At its one k-point, the perfect crystal's lowest empty level lies 0.41 eV above the conduction-band bottom, and the electron gains up to 0.13 eV by exchange with itself.", "Another form of this crystal is 4 meV per atom lower, so this one may be unstable to a distortion that this supercell can't hold."], "on_the_method": {"known_error": "Twenty donors' levels were 0.13 eV from measured ones on average, but the eight deeper than 0.1 eV were 0.3 off and the worst 1.2."}}, "run_times": {"this_property": ["Our DFT code, r²SCAN single point (8 atoms, 75 k-points): 7 s on 4 vCPUs (AMD EPYC).", "Our DFT code, HSE06 single point with band energies (8 atoms, 5×5×5 k-mesh, bands at 3 k-points): 78 s on 16 vCPUs (AMD EPYC).", "Our DFT code, HSE06 single point (8 atoms, 5×5×5 k-mesh): 36 s on 16 vCPUs (AMD EPYC).", "Our DFT code, r²SCAN single point with band energies (8 atoms, 147 k-points, bands at 4 k-points): 11 s on 4 vCPUs (AMD EPYC).", "Our DFT code, r²SCAN DFPT permittivity and Born charges with their ground state (8 atoms, 75 k-points): 13 min on 4 vCPUs (AMD EPYC).", "Our DFT code, r²SCAN DFPT Γ-point phonons with their ground state (8 atoms, 75 k-points): 15 min on 16 vCPUs (AMD EPYC).", "pydefect, finite-size charge corrections, 9 runs: 2 s each on 4 vCPUs, summing to 18 s.", "Its runs, timed or not, include those on the perfect crystal, and the semilocal search for the defect's structures."]}}